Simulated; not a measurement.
{"material": "amorphous Hf₀.₈Zr₀.₂O₁.₂₂N₀.₅₂ on Ge", "family": "amorphous insulators on silicon, germanium and other cubic channels", "design": {"channel": "Ge", "host": "Hf", "guest": "Zr", "share": 0.2, "nitrogen": 0.3}, "what": "one periodic stack of amorphous Hf₀.₈Zr₀.₂O₁.₂₂N₀.₅₂ and Ge(001), with two interfaces", "formula": "Hf37Zr9Ge88N28O66", "method": "A stack is periodic, with two abrupt interfaces on Ge(001), and has no native oxide, interlayer, hydrogen or fixed charge. The insulator has just enough extra anions to take the electrons of the faces' cut bonds. The insulator was melted and quenched between the faces by the learned potential PET-MAD, with every mass set to 25 u, under restraints that keep the channel whole, its back bonds free of anions, the anions apart and the film unpolarised. Then r²SCAN relaxed it for up to about eight steps at one k-point, with the channel's inner planes held, and lined up the two sides by the potentials at their atoms. The insulator's edges are medians over 6 cells of the glass alone, which PET-MAD quenched and r²SCAN relaxed. They are from PBE0 with 1/ε∞ of exact exchange, in one snapshot of PET-MAD's zero-point and 300 K vibrations. The channel's edges are HSE06's at r²SCAN's lattice, with the valence edge raised as spin–orbit coupling raises r²SCAN's. The code is our DFT code, but for the channel's lattice and spin–orbit shift and the glass's ε∞, which are VASP's.", "check_against_measurements": {"summary": "This method failed its check, against internal photoemission from one group on 12 channels and photoemission from seven groups on silicon. Between channels, a change in the insulator's conduction edge over the channel's valence edge was 0.68 eV off (root mean square), where 0.5 was allowed and predicting no change gives 0.70. A change of insulator was 0.69 eV off for electrons, against 0.64, and 0.87 for holes, against 0.92. Without silica, both were about twice as far off as predicting no change. Against internal photoemission, the conduction edges of insulators other than silica lay 0.5 eV too low on silicon, on average, and 0.5 eV too high on germanium. Barriers for holes were 0.7 eV too high on average, and Al₂O₃'s and HfO₂'s on silicon 0.9 to 2.3 eV too high. Nine of the alloy channels weren't compared, SiGe among them. The channel's gap, which the barrier for electrons subtracts, is unchecked, as are the density, the permittivity and the bonds.", "properties": {}}, "caveats": ["The potential feels no long-range field, and it sets where the ions near the interface end up, and so the interface's dipole. Melting eight pairs again in r²SCAN moved their mean barriers by up to 0.7 eV, and the standard errors leave that out.", "A stack has a gap if r²SCAN gives it over 0.3 eV at its one k-point. The others are averaged in, and the mean is unsound if they are the majority.", "By our own rule, a cell is partly crystallised if its cations' strongest Bragg peak is over half a perfect crystal's. Glassy ones have 0.15 to 0.4 of it, and some lie between.", "The hybrid's gaps of these glasses can miss those of real films by about 2 eV either way. Silica's is 9.9 eV against a measured 8.9 (Afanas'ev and Stesmans, 2000)."], "against_photoemission": "This very pair wasn't compared. In the check's HfO₂ on Ge, the insulator's conduction edge over the channel's valence edge is 0.52 eV above one group's measured value, and the barrier for holes is within 0.1 eV of what follows from that group's gap of the insulator. Nitrogen moves the valence edge, and this design may miss by another amount.", "this_stack": {"electron_barrier_ev": 1.744, "hole_barrier_ev": 1.958, "r2scan_gap_at_one_k_point_ev": 0.03}, "mean_of_all_stacks": {"electron_barrier_ev": 1.914, "hole_barrier_ev": 1.787, "percent_with_a_gap": 50.0}, "partly_crystallised": false, "strongest_bragg_peak_of_the_cations": 0.183, "mean_atom_of_the_channel_faces": {"bonds_to_insulator_anions": 1.875, "bonds_to_insulator_cations": 0.188, "bonds_along_the_face": 0.0, "share_with_under_four_bonds": 0.125}, "largest_force_left_ev_angstrom": 0.117, "quench_ps": 13.8, "structure_from_learned_potential": {"lattice_angstrom": [[11.361, 0.0, 0.0], [0.0, 11.361, 0.0], [0.0, 0.0, 30.721]], "sites_fractional": [["Ge", 0.0512, 0.0156, 0.4643], ["Ge", 0.2433, 0.2511, 0.4624], ["Ge", 0.9796, 0.4943, 0.4654], ["Ge", 0.2319, 0.7508, 0.4489], ["Ge", 0.4343, 0.9572, 0.481], ["Ge", 0.7754, 0.2667, 0.4502], ["Ge", 0.5359, 0.5091, 0.4702], ["Ge", 0.7454, 0.7281, 0.4664], ["Ge", 0.1219, 0.3796, 0.4172], ["Ge", 0.38, 0.1196, 0.4228], ["Ge", 0.123, 0.8861, 0.4053], ["Ge", 0.384, 0.6166, 0.4205], ["Ge", 0.6191, 0.3731, 0.4143], ["Ge", 0.8866, 0.1069, 0.4194], ["Ge", 0.6099, 0.8711, 0.4287], ["Ge", 0.8737, 0.6258, 0.4138], ["Ge", 0.9983, 0.2488, 0.3714], ["Ge", 0.2594, 0.0101, 0.3683], ["Ge", 0.9957, 0.7499, 0.3677], ["Ge", 0.2522, 0.5009, 0.372], ["Ge", 0.4953, 0.2434, 0.3712], ["Ge", 0.7421, 0.992, 0.3752], ["Ge", 0.5006, 0.7502, 0.3733], ["Ge", 0.749, 0.5001, 0.369], ["Ge", 0.125, 0.125, 0.3236], ["Ge", 0.375, 0.375, 0.3236], ["Ge", 0.125, 0.625, 0.3236], ["Ge", 0.375, 0.875, 0.3236], ["Ge", 0.625, 0.125, 0.3236], ["Ge", 0.875, 0.375, 0.3236], ["Ge", 0.625, 0.625, 0.3236], ["Ge", 0.875, 0.875, 0.3236], ["Ge", 0.0, 0.0, 0.2774], ["Ge", 0.25, 0.25, 0.2774], ["Ge", 0.0, 0.5, 0.2774], ["Ge", 0.25, 0.75, 0.2774], ["Ge", 0.5, 0.0, 0.2774], ["Ge", 0.75, 0.25, 0.2774], ["Ge", 0.5, 0.5, 0.2774], ["Ge", 0.75, 0.75, 0.2774], ["Ge", 0.125, 0.375, 0.2311], ["Ge", 0.375, 0.125, 0.2311], ["Ge", 0.125, 0.875, 0.2311], ["Ge", 0.375, 0.625, 0.2311], ["Ge", 0.625, 0.375, 0.2311], ["Ge", 0.875, 0.125, 0.2311], ["Ge", 0.625, 0.875, 0.2311], ["Ge", 0.875, 0.625, 0.2311], ["Ge", 0.0, 0.25, 0.1849], ["Ge", 0.25, 0.0, 0.1849], ["Ge", 0.0, 0.75, 0.1849], ["Ge", 0.25, 0.5, 0.1849], ["Ge", 0.5, 0.25, 0.1849], ["Ge", 0.75, 0.0, 0.1849], ["Ge", 0.5, 0.75, 0.1849], ["Ge", 0.75, 0.5, 0.1849], ["Ge", 0.125, 0.125, 0.1387], ["Ge", 0.375, 0.375, 0.1387], ["Ge", 0.125, 0.625, 0.1387], ["Ge", 0.375, 0.875, 0.1387], ["Ge", 0.625, 0.125, 0.1387], ["Ge", 0.875, 0.375, 0.1387], ["Ge", 0.625, 0.625, 0.1387], ["Ge", 0.875, 0.875, 0.1387], ["Ge", 0.0029, 0.9912, 0.0917], ["Ge", 0.2609, 0.2421, 0.0922], ["Ge", 0.0006, 0.501, 0.095], ["Ge", 0.2511, 0.7534, 0.0904], ["Ge", 0.4927, 0.0039, 0.0883], ["Ge", 0.7553, 0.242, 0.0936], ["Ge", 0.5011, 0.501, 0.091], ["Ge", 0.7439, 0.7548, 0.09], ["Ge", 0.1283, 0.3688, 0.0551], ["Ge", 0.3751, 0.1346, 0.0346], ["Ge", 0.1326, 0.8842, 0.0403], ["Ge", 0.377, 0.6287, 0.0445], ["Ge", 0.6379, 0.374, 0.0492], ["Ge", 0.8671, 0.1046, 0.0475], ["Ge", 0.6057, 0.8705, 0.0418], ["Ge", 0.8774, 0.6238, 0.0479], ["Ge", 0.0066, 0.2365, 0.0136], ["Ge", 0.2047, 0.0539, 0.9843], ["Ge", 0.0261, 0.719, 0.002], ["Ge", 0.2292, 0.5039, 0.0068], ["Ge", 0.5409, 0.2556, 0.9936], ["Ge", 0.7111, 0.0209, 0.9964], ["Ge", 0.4693, 0.7604, 0.9888], ["Ge", 0.8078, 0.4502, 0.0059], ["N", 0.9418, 0.8704, 0.868], ["Hf", 0.2264, 0.1235, 0.637], ["O", 0.7256, 0.0825, 0.8788], ["O", 0.9252, 0.8395, 0.5924], ["O", 0.2979, 0.952, 0.614], ["N", 0.5978, 0.9826, 0.6197], ["Hf", 0.01, 0.7405, 0.5275], ["Hf", 0.2206, 0.9291, 0.5473], ["O", 0.173, 0.8192, 0.8497], ["N", 0.7605, 0.6388, 0.8929], ["N", 0.0224, 0.588, 0.8509], ["N", 0.1461, 0.1333, 0.4861], ["N", 0.4931, 0.4686, 0.5253], ["O", 0.8686, 0.3973, 0.6512], ["O", 0.2074, 0.7159, 0.9231], ["O", 0.0231, 0.4169, 0.9151], ["Hf", 0.3596, 0.6407, 0.6351], ["O", 0.9775, 0.7775, 0.9488], ["N", 0.6451, 0.1491, 0.9696], ["Hf", 0.3253, 0.0634, 0.8816], ["N", 0.2747, 0.4503, 0.9526], ["Hf", 0.9588, 0.2582, 0.7797], ["Zr", 0.127, 0.235, 0.5452], ["O", 0.7041, 0.241, 0.6456], ["Hf", 0.4251, 0.5596, 0.821], ["N", 0.0552, 0.4072, 0.7602], ["O", 0.7381, 0.9756, 0.803], ["O", 0.1646, 0.2824, 0.665], ["O", 0.231, 0.0319, 0.8286], ["O", 0.086, 0.6329, 0.7685], ["O", 0.0652, 0.1819, 0.7319], ["N", 0.0048, 0.6011, 0.6277], ["O", 0.5453, 0.0889, 0.7907], ["O", 0.7684, 0.9251, 0.9561], ["O", 0.2717, 0.209, 0.7681], ["Hf", 0.7351, 0.8804, 0.5997], ["O", 0.3976, 0.2994, 0.7087], ["Hf", 0.879, 0.2548, 0.6043], ["Zr", 0.8344, 0.5853, 0.644], ["O", 0.5666, 0.6431, 0.9681], ["N", 0.2606, 0.3342, 0.5132], ["Hf", 0.4847, 0.4384, 0.7249], ["O", 0.5023, 0.0936, 0.8901], ["Hf", 0.1145, 0.4511, 0.634], ["N", 0.4945, 0.2735, 0.6017], ["Zr", 0.163, 0.0586, 0.7686], ["N", 0.8522, 0.384, 0.4754], ["O", 0.9755, 0.1294, 0.8875], ["O", 0.6833, 0.843, 0.8681], ["Hf", 0.3727, 0.3755, 0.9065], ["O", 0.7671, 0.7595, 0.6527], ["O", 0.7818, 0.0008, 0.5575], ["N", 0.844, 0.5973, 0.7092], ["N", 0.0996, 0.1738, 0.9709], ["O", 0.1815, 0.4987, 0.692], ["Hf", 0.7093, 0.0941, 0.7554], ["O", 0.784, 0.5226, 0.8188], ["O", 0.9015, 0.3335, 0.99], ["Hf", 0.8405, 0.7889, 0.7144], ["Hf", 0.717, 0.6988, 0.8283], ["Hf", 0.1162, 0.8531, 0.9084], ["N", 0.228, 0.9841, 0.9308], ["N", 0.5334, 0.3501, 0.9428], ["O", 0.8314, 0.3876, 0.76], ["Hf", 0.0267, 0.7658, 0.815], ["O", 0.3348, 0.7756, 0.7381], ["O", 0.5506, 0.4699, 0.7847], ["Hf", 0.3023, 0.8552, 0.8008], ["Hf", 0.4279, 0.1352, 0.7424], ["O", 0.2597, 0.5005, 0.6035], ["Hf", 0.681, 0.3572, 0.8108], ["Hf", 0.8788, 0.038, 0.8466], ["Zr", 0.138, 0.4739, 0.8162], ["O", 0.2959, 0.861, 0.4849], ["O", 0.5523, 0.6838, 0.8132], ["N", 0.3093, 0.4713, 0.7689], ["Hf", 0.6354, 0.2217, 0.9024], ["O", 0.1329, 0.067, 0.5796], ["Hf", 0.9597, 0.0478, 0.6922], ["O", 0.1171, 0.6874, 0.4796], ["Hf", 0.6211, 0.3877, 0.6128], ["Hf", 0.5497, 0.1346, 0.6442], ["Hf", 0.0651, 0.7671, 0.6305], ["Zr", 0.5558, 0.6217, 0.5583], ["Hf", 0.2012, 0.336, 0.7274], ["O", 0.8419, 0.7788, 0.507], ["N", 0.6626, 0.6037, 0.4947], ["O", 0.2691, 0.4827, 0.8645], ["N", 0.2689, 0.2303, 0.8939], ["Zr", 0.7948, 0.4848, 0.5279], ["O", 0.1495, 0.0133, 0.6848], ["O", 0.2995, 0.6745, 0.8065], ["N", 0.4094, 0.9797, 0.5382], ["O", 0.5551, 0.2937, 0.849], ["O", 0.4057, 0.5743, 0.6943], ["N", 0.9551, 0.5563, 0.5217], ["Zr", 0.312, 0.8947, 0.6886], ["O", 0.426, 0.9137, 0.8435], ["O", 0.6305, 0.2876, 0.7471], ["Hf", 0.9497, 0.012, 0.5657], ["O", 0.2164, 0.7326, 0.6676], ["O", 0.4076, 0.7133, 0.5756], ["Zr", 0.8751, 0.493, 0.8832], ["N", 0.8588, 0.7373, 0.7827], ["O", 0.9821, 0.8534, 0.6857], ["O", 0.0317, 0.343, 0.5909], ["N", 0.3308, 0.9876, 0.7485], ["O", 0.988, 0.0797, 0.7968], ["O", 0.791, 0.2051, 0.8057], ["O", 0.7784, 0.4832, 0.9507], ["O", 0.6251, 0.4432, 0.6789], ["O", 0.5825, 0.0927, 0.7075], ["Hf", 0.153, 0.5533, 0.9192], ["O", 0.4894, 0.5218, 0.6101], ["O", 0.8449, 0.1852, 0.72], ["Hf", 0.7609, 0.3395, 0.7021], ["O", 0.7546, 0.342, 0.5683], ["N", 0.9283, 0.0935, 0.6318], ["Hf", 0.9133, 0.5511, 0.7659], ["O", 0.7129, 0.5584, 0.589], ["N", 0.149, 0.7805, 0.5726], ["O", 0.3797, 0.0911, 0.6708], ["O", 0.4902, 0.5175, 0.8809], ["O", 0.2585, 0.2447, 0.5907], ["O", 0.122, 0.8763, 0.7735], ["Hf", 0.591, 0.9872, 0.8451], ["Hf", 0.088, 0.2493, 0.9046], ["Hf", 0.8191, 0.81, 0.9133], ["N", 0.1003, 0.5858, 0.9851], ["N", 0.0447, 0.9272, 0.5141], ["O", 0.6171, 0.7939, 0.566], ["Hf", 0.4647, 0.8872, 0.5921], ["O", 0.7554, 0.3564, 0.8775], ["O", 0.943, 0.1833, 0.5465], ["Zr", 0.3707, 0.3783, 0.5666], ["Hf", 0.6183, 0.53, 0.927], ["Hf", 0.2496, 0.6206, 0.7361], ["O", 0.049, 0.3175, 0.837], ["O", 0.8051, 0.966, 0.7186], ["O", 0.4351, 0.7999, 0.6536]]}, "structure_after_r2scan": {"lattice_angstrom": [[11.361, 0.0, 0.0], [0.0, 11.361, 0.0], [0.0, 0.0, 30.721]], "sites_fractional": [["Ge", 0.054, 0.0138, 0.4645], ["Ge", 0.2429, 0.2482, 0.4628], ["Ge", 0.9799, 0.4918, 0.4654], ["Ge", 0.2349, 0.7495, 0.4492], ["Ge", 0.4366, 0.9596, 0.4793], ["Ge", 0.7791, 0.268, 0.448], ["Ge", 0.5353, 0.5105, 0.4695], ["Ge", 0.7469, 0.7265, 0.4663], ["Ge", 0.1231, 0.3776, 0.4173], ["Ge", 0.3791, 0.1203, 0.4215], ["Ge", 0.1242, 0.8832, 0.4057], ["Ge", 0.385, 0.6161, 0.42], ["Ge", 0.6189, 0.373, 0.414], ["Ge", 0.8879, 0.1045, 0.4195], ["Ge", 0.6124, 0.8688, 0.4273], ["Ge", 0.8756, 0.6251, 0.4134], ["Ge", 0.9979, 0.2491, 0.3716], ["Ge", 0.2584, 0.0089, 0.3683], ["Ge", 0.9959, 0.7497, 0.3674], ["Ge", 0.2515, 0.5001, 0.3716], ["Ge", 0.4958, 0.2435, 0.3705], ["Ge", 0.7431, 0.9933, 0.3745], ["Ge", 0.5003, 0.7496, 0.3727], ["Ge", 0.7495, 0.4998, 0.3692], ["Ge", 0.125, 0.125, 0.3236], ["Ge", 0.375, 0.375, 0.3236], ["Ge", 0.125, 0.625, 0.3236], ["Ge", 0.375, 0.875, 0.3236], ["Ge", 0.625, 0.125, 0.3236], ["Ge", 0.875, 0.375, 0.3236], ["Ge", 0.625, 0.625, 0.3236], ["Ge", 0.875, 0.875, 0.3236], ["Ge", 0.0, 0.0, 0.2774], ["Ge", 0.25, 0.25, 0.2774], ["Ge", 0.0, 0.5, 0.2774], ["Ge", 0.25, 0.75, 0.2774], ["Ge", 0.5, 0.0, 0.2774], ["Ge", 0.75, 0.25, 0.2774], ["Ge", 0.5, 0.5, 0.2774], ["Ge", 0.75, 0.75, 0.2774], ["Ge", 0.125, 0.375, 0.2311], ["Ge", 0.375, 0.125, 0.2311], ["Ge", 0.125, 0.875, 0.2311], ["Ge", 0.375, 0.625, 0.2311], ["Ge", 0.625, 0.375, 0.2311], ["Ge", 0.875, 0.125, 0.2311], ["Ge", 0.625, 0.875, 0.2311], ["Ge", 0.875, 0.625, 0.2311], ["Ge", 0.0, 0.25, 0.1849], ["Ge", 0.25, 0.0, 0.1849], ["Ge", 0.0, 0.75, 0.1849], ["Ge", 0.25, 0.5, 0.1849], ["Ge", 0.5, 0.25, 0.1849], ["Ge", 0.75, 0.0, 0.1849], ["Ge", 0.5, 0.75, 0.1849], ["Ge", 0.75, 0.5, 0.1849], ["Ge", 0.125, 0.125, 0.1387], ["Ge", 0.375, 0.375, 0.1387], ["Ge", 0.125, 0.625, 0.1387], ["Ge", 0.375, 0.875, 0.1387], ["Ge", 0.625, 0.125, 0.1387], ["Ge", 0.875, 0.375, 0.1387], ["Ge", 0.625, 0.625, 0.1387], ["Ge", 0.875, 0.875, 0.1387], ["Ge", 0.0026, 0.9905, 0.092], ["Ge", 0.2611, 0.2431, 0.0929], ["Ge", 0.9996, 0.503, 0.0949], ["Ge", 0.2502, 0.7551, 0.0907], ["Ge", 0.4917, 0.0057, 0.0887], ["Ge", 0.7548, 0.2429, 0.0939], ["Ge", 0.5025, 0.501, 0.0915], ["Ge", 0.7454, 0.7531, 0.0903], ["Ge", 0.1302, 0.3721, 0.0557], ["Ge", 0.3773, 0.1386, 0.0344], ["Ge", 0.1334, 0.8862, 0.0398], ["Ge", 0.3742, 0.6268, 0.0455], ["Ge", 0.6396, 0.3767, 0.0489], ["Ge", 0.8704, 0.1079, 0.048], ["Ge", 0.6139, 0.8786, 0.0432], ["Ge", 0.8788, 0.6265, 0.0463], ["Ge", 0.0101, 0.2395, 0.0149], ["Ge", 0.207, 0.0558, 0.9853], ["Ge", 0.0306, 0.72, 0.0023], ["Ge", 0.2292, 0.5043, 0.0063], ["Ge", 0.5464, 0.2575, 0.9939], ["Ge", 0.7191, 0.0248, 0.9964], ["Ge", 0.4803, 0.7587, 0.9945], ["Ge", 0.8102, 0.4507, 0.006], ["N", 0.9441, 0.8696, 0.8682], ["Hf", 0.2285, 0.1248, 0.6364], ["O", 0.729, 0.0861, 0.8784], ["O", 0.9269, 0.8389, 0.5921], ["O", 0.3035, 0.9591, 0.6109], ["N", 0.5983, 0.9831, 0.6194], ["Hf", 0.0122, 0.7398, 0.5285], ["Hf", 0.2231, 0.9325, 0.5463], ["O", 0.1771, 0.8215, 0.8504], ["N", 0.7649, 0.6376, 0.8935], ["N", 0.0314, 0.589, 0.8531], ["N", 0.1484, 0.1303, 0.4862], ["N", 0.4909, 0.4716, 0.5243], ["O", 0.8601, 0.3995, 0.6498], ["O", 0.2099, 0.7189, 0.924], ["O", 0.0269, 0.4171, 0.9164], ["Hf", 0.3627, 0.643, 0.6354], ["O", 0.9815, 0.7791, 0.9492], ["N", 0.6493, 0.1507, 0.9696], ["Hf", 0.33, 0.0663, 0.8828], ["N", 0.2782, 0.4528, 0.9522], ["Hf", 0.9593, 0.2599, 0.7792], ["Zr", 0.1262, 0.2377, 0.5458], ["O", 0.7038, 0.2394, 0.6449], ["Hf", 0.4311, 0.561, 0.8212], ["N", 0.0585, 0.4072, 0.7604], ["O", 0.7418, 0.9745, 0.8036], ["O", 0.164, 0.2821, 0.6654], ["O", 0.2338, 0.035, 0.8304], ["O", 0.0918, 0.6325, 0.7698], ["O", 0.0689, 0.1802, 0.7323], ["N", 0.0084, 0.6018, 0.6257], ["O", 0.5484, 0.0881, 0.791], ["O", 0.7735, 0.9266, 0.9563], ["O", 0.2752, 0.2107, 0.7691], ["Hf", 0.7362, 0.8806, 0.6001], ["O", 0.3988, 0.2989, 0.7084], ["Hf", 0.8779, 0.2549, 0.6038], ["Zr", 0.8382, 0.5863, 0.6438], ["O", 0.5771, 0.6481, 0.9706], ["N", 0.263, 0.3303, 0.513], ["Hf", 0.4838, 0.4387, 0.7257], ["O", 0.5063, 0.0968, 0.8902], ["Hf", 0.1194, 0.4511, 0.634], ["N", 0.4959, 0.277, 0.6017], ["Zr", 0.1651, 0.0618, 0.7718], ["N", 0.8507, 0.3859, 0.4737], ["O", 0.9831, 0.1263, 0.8889], ["O", 0.6869, 0.8431, 0.8695], ["Hf", 0.3763, 0.3782, 0.9064], ["O", 0.7673, 0.7602, 0.653], ["O", 0.7841, 0.0018, 0.5581], ["N", 0.8553, 0.6019, 0.7081], ["N", 0.1027, 0.1767, 0.972], ["O", 0.1821, 0.4994, 0.6923], ["Hf", 0.7115, 0.0929, 0.7561], ["O", 0.79, 0.5227, 0.8193], ["O", 0.9032, 0.3341, 0.9908], ["Hf", 0.8416, 0.7907, 0.7146], ["Hf", 0.7231, 0.6997, 0.8289], ["Hf", 0.1197, 0.856, 0.9093], ["N", 0.2321, 0.9872, 0.9316], ["N", 0.5371, 0.3528, 0.9431], ["O", 0.833, 0.3912, 0.7583], ["Hf", 0.0315, 0.7668, 0.8157], ["O", 0.3353, 0.7783, 0.7374], ["O", 0.5564, 0.4733, 0.7844], ["Hf", 0.3061, 0.8566, 0.8014], ["Hf", 0.4304, 0.136, 0.7431], ["O", 0.2623, 0.5039, 0.6036], ["Hf", 0.683, 0.3596, 0.8112], ["Hf", 0.883, 0.0388, 0.8481], ["Zr", 0.1401, 0.4724, 0.8174], ["O", 0.2997, 0.8633, 0.483], ["O", 0.5597, 0.6854, 0.8129], ["N", 0.3163, 0.4718, 0.7683], ["Hf", 0.6379, 0.2239, 0.9027], ["O", 0.1354, 0.071, 0.5787], ["Hf", 0.9621, 0.0481, 0.692], ["O", 0.1212, 0.6883, 0.4808], ["Hf", 0.6245, 0.3901, 0.6133], ["Hf", 0.5503, 0.1347, 0.6444], ["Hf", 0.0674, 0.7676, 0.6311], ["Zr", 0.5562, 0.6237, 0.5577], ["Hf", 0.2034, 0.3354, 0.7274], ["O", 0.8427, 0.7759, 0.507], ["N", 0.6628, 0.6035, 0.4934], ["O", 0.2754, 0.484, 0.8638], ["N", 0.2719, 0.2331, 0.8937], ["Zr", 0.7953, 0.4851, 0.5278], ["O", 0.1501, 0.0109, 0.6807], ["O", 0.3086, 0.6775, 0.8062], ["N", 0.4142, 0.9815, 0.5363], ["O", 0.5557, 0.2995, 0.8495], ["O", 0.4076, 0.575, 0.6938], ["N", 0.9571, 0.554, 0.5207], ["Zr", 0.3117, 0.8978, 0.6888], ["O", 0.4297, 0.9166, 0.8434], ["O", 0.6302, 0.288, 0.7474], ["Hf", 0.9515, 0.0114, 0.5664], ["O", 0.2184, 0.7325, 0.6665], ["O", 0.4093, 0.715, 0.5749], ["Zr", 0.8781, 0.4895, 0.8841], ["N", 0.8645, 0.7358, 0.7828], ["O", 0.983, 0.8534, 0.6855], ["O", 0.0304, 0.3442, 0.5917], ["N", 0.3312, 0.9902, 0.7486], ["O", 0.9894, 0.0832, 0.7983], ["O", 0.7911, 0.2074, 0.8046], ["O", 0.7803, 0.4796, 0.9504], ["O", 0.6244, 0.443, 0.6791], ["O", 0.5848, 0.0934, 0.7074], ["Hf", 0.1549, 0.5566, 0.9191], ["O", 0.4925, 0.5234, 0.6091], ["O", 0.8481, 0.1852, 0.7199], ["Hf", 0.7583, 0.336, 0.7026], ["O", 0.7544, 0.3415, 0.5671], ["N", 0.9299, 0.0941, 0.6317], ["Hf", 0.918, 0.5522, 0.7651], ["O", 0.7146, 0.5586, 0.5875], ["N", 0.1511, 0.7866, 0.5729], ["O", 0.3801, 0.0912, 0.6706], ["O", 0.4954, 0.5238, 0.8819], ["O", 0.2547, 0.2543, 0.5917], ["O", 0.1249, 0.8794, 0.7744], ["Hf", 0.5949, 0.9876, 0.8459], ["Hf", 0.092, 0.2499, 0.9066], ["Hf", 0.8229, 0.8088, 0.9141], ["N", 0.1011, 0.5862, 0.9846], ["N", 0.0456, 0.9253, 0.5139], ["O", 0.6201, 0.7946, 0.5659], ["Hf", 0.4664, 0.8883, 0.5911], ["O", 0.7595, 0.3541, 0.8769], ["O", 0.944, 0.1829, 0.5465], ["Zr", 0.3731, 0.3802, 0.5673], ["Hf", 0.6211, 0.5343, 0.928], ["Hf", 0.2533, 0.621, 0.7365], ["O", 0.0448, 0.3206, 0.8378], ["O", 0.807, 0.967, 0.7187], ["O", 0.4352, 0.8032, 0.6528]]}, "definitions": "The barrier for holes is the channel's valence edge less the insulator's, and that for electrons is the insulator's conduction edge less the channel's. By our own rule, the glass's valence edge passes over one filled level for every 20 anions, which in oxides usually puts it 0.2 to 0.7 eV under the highest, and with nitrogen can put it further. Its conduction edge passes over up to as many empty levels that are spread over fewer than ten atoms.", "run_times": ["r²SCAN and HSE06 on the channel's crystal in our DFT code (8 atoms): 44 s on 16 vCPUs (Intel Xeon).", "melt, quench and vibrations of the glass with PET-MAD, 6 runs (96 atoms): 1,686 to 1,730 s each on 4 vCPUs (AMD EPYC).", "r²SCAN relaxation of the glass in our DFT code, 6 runs (96 atoms): 181 to 949 s each on 16 vCPUs (AMD EPYC, Intel Xeon).", "levels of the glass in our DFT code, once with HSE06 and twice with dielectric-dependent PBE0, 6 runs (96 atoms): 407 to 654 s each on 16 vCPUs (AMD EPYC, Intel Xeon).", "melt and quench of the insulator on the channel with PET-MAD, 10 runs (228 atoms): 990 to 1,280 s each on 16 vCPUs (AMD EPYC).", "r²SCAN relaxation of the stack in our DFT code, 10 runs (228 atoms): 233 to 1,246 s each on 16 vCPUs (AMD EPYC, Intel Xeon)."]}